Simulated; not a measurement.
{"subject": "Segregation of Pd to the coincidence interface of Cu(111) with Ti(0001)", "series": ["Guests at the coincidence interface of Cu(111) with Ti(0001), in which the guest changes", "Pd at the interfaces of Cu (fcc), in which the other material or the faces that meet changes"], "method": "Plane-wave PAW r²SCAN, at a cutoff of 450 eV, with no spin–orbit coupling, zero-point energy or entropy. The periodic cell has 120 sites and one guest for every 0.66 nm² of the interface, 8.8 Å from its images. Its size is fixed, and its second interface, whose atoms are held, is 14.7 Å away across the Cu. The learned potential PET-MAD proposed forms at the interface from 19 starts. r²SCAN relaxed 5 of those forms, mostly the likeliest to be lowest. The perfect crystal, in a cell of 108 sites, was searched likewise. The starts had the guest both on sites and in holes, and an atom that it replaces goes to the perfect crystal. A guest beside a vacancy wasn't tried, and a large one may lie lower there. Nor was it tried on the sites of the Ti or inside that, where it may lie lower. Relaxations ran to 0.015 eV/Å, looser than the program's default, on 6 k-points with a Gaussian smearing of 0.25 eV. Each energy is a single point on 35 k-points, at a smearing of 0.15 eV, with a search for lower electronic states, extrapolated to no smearing. In those the program solves a few k-points and interpolates to the rest, which isn't its default, and the search's trials take a coarser mesh. The other cells' meshes are about as dense. The other methods are such single points on r²SCAN's lowest structures, scaled to their own volume of Cu: PBEsol (360 eV, lengths × 0.9964) and RPBE (360 eV, lengths × 1.0269). Neighbours are an element's atoms up to 1.25 times as far as its nearest. A Bader charge is left out where the program warned that the basins are ill-defined. A segregation energy is a form's energy less that of the guest's lowest form in the perfect crystal, so a negative one means that the interface binds it. Whether the guest would dissolve or precipitate isn't tested.", "known_errors": "In our tests on 6 cases at interfaces, twice the area moved the lowest segregation energy by 0.04 eV on average (8% of the mean size, and at most 0.11 eV), and the change in the work of separation by 0.07 eV on average (8% of the mean size, and at most 0.18 eV). Harder searches on other potentials found a form over 0.05 eV lower, in the bulk or at the interface, in none of 20 random cases, and on the faces in 4 of 20. None of those tests had a compound wire or SiO2. ", "lab_check": "Too few measurements could be compared to pass or fail our segregation energies at interfaces. Against the only one, a loosely measured enthalpy at Al's interface with Al₂O₃, r²SCAN bound the guest too weakly, by 57% of the measured size.", "clean_interface": {"method": "r²SCAN", "surface_cells_of_wire_and_partner": [4, 3], "angle_between_their_shortest_lattice_vectors_deg": 30.0, "wire_strain_percent": 0, "partner_principal_strains_percent": [-0.6, -0.6], "wire_thickness_A": 14.7, "partner_thickness_A": 9.2, "wire_atoms_in_a_full_layer": 12, "wire_atoms_added_at_the_interface": 0, "wires_outer_layers": [{"atoms": 12, "spacing_from_the_partners_first_layer_A": 2.27}], "pairs_across_the_interface": {"Cu-Ti": {"shortest_A": 2.49, "within_3.5_A": {"pairs_per_nm2": 54.2, "mean_A": 2.88}}}, "work_of_separation_J_m2": 3.37, "work_of_parting_one_layer_within_the_wire_J_m2": 2.93, "found_by": "learned potentials' searches over translations and the number of the wire's atoms, with the lowest forms relaxed in r²SCAN. The orientation and termination were chosen, and the interface was kept sharp."}, "in_the_perfect_crystal": [{"form": "in place of Cu", "r²SCAN": {"site_without_the_guest": {"neighbours": "12 Cu at a mean 2.53 Å", "Voronoi_volume_A3": 11.4}, "guest_to_neighbours_A": {"Cu": [2.57, 2.57, 2.57, 2.57, 2.57, 2.57, 2.57, 2.57, 2.57, 2.57, 2.57, 2.57]}, "guest_Voronoi_volume_A3": 12.0, "largest_move_of_the_host_A": 0.04, "guest_Bader_charge_e": -0.41, "guest_Hirshfeld_moment_muB": 0.0}, "PBEsol": {"guest_Hirshfeld_moment_muB": 0.0}, "RPBE": {"guest_Hirshfeld_moment_muB": 0.0}}], "at_the_interface": [{"form": "in place of Cu, 1.1 Å from the plane (the roomiest site)", "such_places_per_nm2": 13.55, "r²SCAN": {"site_without_the_guest": {"neighbours": "9 Cu at a mean 2.54 Å and 1 Ti at a mean 2.49 Å", "Voronoi_volume_A3": 12.5}, "guest_to_neighbours_A": {"Ti": [2.42, 3.0], "Cu": [2.49, 2.58, 2.59, 2.61, 2.61, 2.64, 2.67, 2.67, 2.72]}, "guest_Voronoi_volume_A3": 13.2, "largest_move_of_the_host_A": 0.08, "guest_Hirshfeld_moment_muB": 0.0, "segregation_energy_eV": -0.37}, "PBEsol": {"guest_Hirshfeld_moment_muB": 0.0}, "RPBE": {"guest_Hirshfeld_moment_muB": 0.0}}, {"form": "in place of Cu, 1.1 Å from the plane", "such_places_per_nm2": 4.52, "r²SCAN": {"site_without_the_guest": {"neighbours": "9 Cu at a mean 2.55 Å and 3 Ti at a mean 2.75 Å", "Voronoi_volume_A3": 12.3}, "guest_to_neighbours_A": {"Cu": [2.51, 2.51, 2.51, 2.65, 2.65, 2.65, 2.71, 2.71, 2.71], "Ti": [2.69, 2.7, 2.71]}, "guest_Voronoi_volume_A3": 13.0, "largest_move_of_the_host_A": 0.11, "guest_Hirshfeld_moment_muB": 0.0, "segregation_energy_eV": -0.28}}, {"form": "in place of Cu, 3.2 Å from the plane", "such_places_per_nm2": 4.52, "r²SCAN": {"site_without_the_guest": {"neighbours": "12 Cu at a mean 2.53 Å", "Voronoi_volume_A3": 11.5}, "guest_to_neighbours_A": {"Cu": [2.55, 2.55, 2.55, 2.58, 2.58, 2.58, 2.58, 2.58, 2.58, 2.59, 2.59, 2.59]}, "guest_Voronoi_volume_A3": 12.1, "largest_move_of_the_host_A": 0.07, "guest_Bader_charge_e": -0.43, "guest_Hirshfeld_moment_muB": 0.0, "segregation_energy_eV": -0.01}}, {"form": "in place of Cu, 3.2 Å from the plane (the tightest site)", "such_places_per_nm2": 13.55, "r²SCAN": {"site_without_the_guest": {"neighbours": "12 Cu at a mean 2.54 Å", "Voronoi_volume_A3": 11.5}, "guest_to_neighbours_A": {"Cu": [2.55, 2.56, 2.56, 2.56, 2.57, 2.57, 2.58, 2.58, 2.58, 2.59, 2.63, 2.63]}, "guest_Voronoi_volume_A3": 12.1, "largest_move_of_the_host_A": 0.09, "guest_Hirshfeld_moment_muB": 0.0, "segregation_energy_eV": -0.01}}, {"form": "near a site of Cu, whose atom it has pushed into a hole, 0.9 Å from the plane", "such_places_per_nm2": 13.55, "r²SCAN": {"site_without_the_guest": {"neighbours": "9 Cu at a mean 2.54 Å and 1 Ti at a mean 2.49 Å", "Voronoi_volume_A3": 12.5}, "guest_off_that_site_A": 0.93, "guest_to_neighbours_A": {"Cu": [2.41, 2.44, 2.45, 2.5, 2.58, 2.59, 2.63, 2.91], "Ti": [2.54, 2.63]}, "guest_Voronoi_volume_A3": 12.8, "largest_move_of_the_host_but_for_the_pushed_atom_A": 0.97, "guest_Hirshfeld_moment_muB": 0.0, "segregation_energy_eV": 1.22}}], "lowest_form": {"segregation_energy_eV": {"r²SCAN": -0.37, "PBEsol": -0.39, "RPBE": -0.35}, "agreement": "The methods agree on the sign. In r²SCAN, PBEsol and RPBE the interface binds the guest. They span 0.04 eV, or 10% of the largest."}, "cohesion": {"method": "The cell is parted between its two materials by 13 Å of vacuum, with a dipole correction, and relaxed. The change in the work of separation is the guest's energy on the faces less that in its lowest form at the interface (Rice and Wang's measure), so a positive one strengthens it and a negative one embrittles it. This is ideal brittle parting, with no plasticity, and it matters only as far as the guest gathers there. r²SCAN relaxed 3 of the potential's forms on the faces. The two materials stay joined at the cell's second interface.", "lab_check": "This sort missed its lab check, of the sign of a guest's effect on adhesion. With the guest in the lowest form that counted on either face, r²SCAN (in some cases r²SCAN+rVV10) had the right sign in 12 of 13 cases where it lowers a measured adhesion, and in 6 of 11 where it raises one (3 of 11 before we found values on oxides' faces unsound, and stopped counting them). With the guest kept on the wire's face those were 9 of 13 and 9 of 11. Most of the measurements are loose, and a bare face can be far more reactive than a real one.", "doubts": ["Some of these results are doubtful; see the notes after them."], "with_the_guest_on_the_face_of_the_wire": {"form": "in place of Cu, in the outermost plane of the face of Cu", "r²SCAN": {"site_without_the_guest": {"neighbours": "9 Cu at a mean 2.52 Å"}, "guest_to_neighbours_A": {"Cu": [2.57, 2.57, 2.57, 2.57, 2.57, 2.57, 2.6, 2.6, 2.6]}, "largest_move_of_the_host_A": 0.06, "guest_Bader_charge_e": -0.39, "guest_Hirshfeld_moment_muB": 0.0, "change_in_work_function_eV": 0.01, "segregation_energy_eV": -0.17}, "PBEsol": {"guest_Hirshfeld_moment_muB": 0.0}, "RPBE": {"guest_Hirshfeld_moment_muB": 0.0}, "change_in_work_of_separation_eV_per_guest": {"r²SCAN": 0.19, "PBEsol": 0.25, "RPBE": 0.23}, "at_this_coverage": {"r²SCAN": {"J_m2": 0.05, "percent_of_the_clean_work": 1.4}}, "agreement": "The methods agree on the sign. In r²SCAN, PBEsol and RPBE it raises the work of this parting, which isn't the easiest. They span 0.06 eV, or 24% of the largest."}, "with_the_guest_on_the_face_of_the_other_material": {"form": "added, 1.8 Å beyond the outermost plane of the face of Ti", "r²SCAN": {"guest_to_neighbours_A": {"Ti": [2.48, 2.48, 2.57]}, "largest_move_of_the_host_A": 0.14, "guest_Hirshfeld_moment_muB": 0.08, "change_in_work_function_eV": 0.07, "segregation_energy_eV": -0.4}, "PBEsol": {"guest_Hirshfeld_moment_muB": 0.0}, "RPBE": {"guest_Hirshfeld_moment_muB": 0.03}, "change_in_work_of_separation_eV_per_guest": {"r²SCAN": -0.04, "PBEsol": -0.31, "RPBE": -0.43}, "at_this_coverage": {"r²SCAN": {"J_m2": -0.01, "percent_of_the_clean_work": -0.3}}, "agreement": "In PBEsol and RPBE it lowers the work of separation of the interface. In r²SCAN the value is within 0.05 eV of zero. They span 0.39 eV, or 91% of the largest."}, "notes_on_the_results": {"doubts": ["In r²SCAN, PBEsol and RPBE, on the faces, the cell without the guest is magnetic, and the guest can change its moments.", "The clean Cu parts more easily within itself, so this isn't where the joint would break, and its own atoms may also gain by staying on the other face."]}}, "structure": {"about": "The lowest form at the interface, relaxed in r²SCAN, in Å, from the guest outwards. The interface is normal to z.", "cell": [[7.585, 4.379, 0.0], [-7.585, 4.379, 0.0], [0.0, 0.0, 23.902]], "atoms": "Pd 0.00 0.00 0.00; Ti -0.54 0.89 2.19; Cu 1.24 -2.16 -0.08; Cu 2.56 0.20 -0.16; Cu -1.47 -2.13 -0.17; Cu 1.12 2.35 -0.18; Cu -2.60 0.21 -0.17; Cu -0.08 -1.39 -2.24; Cu -1.34 2.30 -0.08; Cu 1.20 0.84 -2.23; Cu -1.32 0.84 -2.23; Ti 2.00 -0.68 2.13; Ti -0.46 -2.10 2.13; Cu 2.44 -1.34 -2.24; Cu -2.62 -1.34 -2.24; Ti 2.08 2.26 2.12; Ti -3.04 -0.69 2.12; Cu -0.09 3.03 -2.24; Cu 3.63 -2.08 -0.17; Cu -0.03 -4.19 -0.17; Ti -0.53 3.72 2.13; Ti -2.99 2.29 2.13; Cu 1.21 -3.55 -2.25; Cu -3.87 -2.07 -0.09; Cu -1.34 -3.56 -2.26; Cu 3.75 0.84 -2.24; Cu 1.19 -0.63 -4.30; Cu -1.34 -0.63 -4.29; Cu -3.87 0.84 -2.26; Cu -0.07 1.56 -4.30; Ti 1.20 0.81 4.37; Ti -1.35 -0.65 4.37; Ti 1.18 -2.10 4.39; Cu 5.05 0.01 -0.17; Cu -5.07 0.03 -0.17; Ti 4.54 0.85 2.13; Cu -0.07 -2.82 -4.31; Ti -1.36 2.31 4.42; Cu 2.46 1.56 -4.30; Cu -2.60 1.56 -4.31; Cu 4.98 -1.38 -2.24; Cu 2.46 -2.81 -4.31; Cu 3.72 -0.63 -4.30; Ti 3.70 -0.64 4.35; Cu -5.13 -1.37 -2.25; Cu -2.60 -2.81 -4.31; Ti -1.34 -3.55 4.36; Cu -3.87 -0.63 -4.31; Ti -3.85 0.82 4.35; Ti -5.57 0.84 2.14; Ti -3.88 -2.09 4.39; Cu -0.08 0.10 -6.36; Cu 1.19 -2.09 -6.37; Cu 2.45 0.10 -6.36; Cu -1.34 -2.09 -6.37; Ti -0.51 0.83 6.78; Cu 1.19 2.29 -6.37; Cu -2.60 0.10 -6.37; Cu -1.34 2.29 -6.37; Ti 2.02 -0.65 6.78; Ti -0.49 -2.09 6.78; Ti 2.04 2.28 6.78; Ti -3.03 -0.64 6.78; Cu 6.24 -0.63 -4.31; Cu 3.72 -2.09 -6.37; Cu -0.07 -4.28 -6.37; Cu -6.39 -0.63 -4.30; Cu -3.87 -2.09 -6.37; Ti -0.50 3.74 6.78; Ti -3.02 2.28 6.79; Ti -6.41 -0.66 4.35; Cu 4.98 0.10 -6.37; Cu -5.13 0.10 -6.37; Ti 4.55 0.83 6.78; Cu 1.19 0.83 -8.41; Cu -0.08 -1.36 -8.43; Cu -1.34 0.82 -8.43; Ti -5.56 0.83 6.78; Cu 2.45 -1.36 -8.43; Cu -2.61 -1.36 -8.43; Cu -0.08 3.02 -8.43; Ti 1.18 0.83 9.01; Ti -1.35 -0.63 9.01; Cu 1.19 -3.55 -8.43; Cu -1.34 -3.55 -8.41; Cu 3.71 0.82 -8.43; Cu -3.87 0.83 -8.41; Ti 1.18 -2.09 9.03; Ti -1.35 2.29 9.03; Ti 3.71 -0.63 9.01; Ti -1.35 -3.55 9.01; Ti -3.88 0.83 9.01; Cu 4.98 -1.36 -8.43; Cu -5.14 -1.36 -8.43; Ti -3.88 -2.09 9.03; Cu 1.18 -0.61 -10.48; Cu -0.06 1.55 -10.48; Cu -1.34 -0.63 -10.52; Cu -0.10 -2.83 -10.48; Cu 2.43 1.55 -10.48; Cu -2.63 1.55 -10.48; Ti -6.40 -0.63 9.01; Cu 2.46 -2.83 -10.48; Cu -2.59 -2.83 -10.48; Cu 3.71 -0.63 -10.52; Cu -3.87 -0.61 -10.48; Cu -0.08 0.09 11.26; Cu 2.45 0.10 11.26; Cu -1.35 -2.10 11.26; Cu 1.18 2.28 11.26; Cu -2.61 0.10 11.26; Cu 1.18 -2.09 11.47; Cu -1.35 2.29 11.47; Cu 3.70 -2.10 11.26; Cu -0.08 -4.28 11.26; Cu 6.24 -0.61 -10.48; Cu -3.88 -2.09 11.47; Cu 4.98 0.09 11.26; Cu -6.40 -0.63 -10.52; Cu -5.13 0.09 11.26"}, "run_times": ["relaxations with the learned potential PET-MAD, which propose the guest's sites, 3 runs (108 to 120 atoms): 123 to 173 s each on 16 vCPUs (AMD EPYC, Intel Xeon).", "r²SCAN relaxation, 12 runs (108 to 121 atoms): 95 to 798 s each on 8 vCPUs (AMD EPYC, Intel Xeon).", "r²SCAN single point, with a search for lower electronic states, in the DFT code, 3 runs (108 to 120 atoms): 354 to 780 s each on 16 vCPUs (AMD EPYC).", "PBEsol stresses of the perfect crystal, for its lattice, in the DFT code (1 atoms): 4 s on 16 vCPUs (AMD EPYC).", "PBEsol single point, with a search for lower electronic states, in the DFT code, 2 runs (108 atoms): 319 to 755 s each on 8 vCPUs (AMD EPYC, AMD EPYC 9755).", "RPBE stresses of the perfect crystal, for its lattice, in the DFT code (1 atoms): 5 s on 16 vCPUs (AMD EPYC).", "RPBE single point, with a search for lower electronic states, in the DFT code, 2 runs (108 atoms): 466 to 731 s each on 8 vCPUs (AMD EPYC, Intel Xeon).", "r²SCAN single point, with a search for lower electronic states, in the DFT code, 7 runs (120 to 121 atoms): 56 to 71 s each on one H100.", "PBEsol single point, with a search for lower electronic states, in the DFT code, 3 runs (120 to 121 atoms): 25 to 64 s each on one H100.", "PBEsol single point, with a search for lower electronic states, in the DFT code, 2 runs (120 atoms): 21 to 31 s each on one H200.", "RPBE single point, with a search for lower electronic states, in the DFT code, 3 runs (120 to 121 atoms): 31 to 59 s each on one H100.", "RPBE single point, with a search for lower electronic states, in the DFT code, 2 runs (120 atoms): 23 to 26 s each on one H200.", "r²SCAN relaxation (120 atoms): 27 s on one H200.", "r²SCAN relaxation, 4 runs (120 to 121 atoms): 21 to 51 s each on one H100.", "r²SCAN single point, with a search for lower electronic states, in the DFT code (120 atoms): 118 s on one H200."]}